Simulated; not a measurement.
{"series": "H, at the vacancy that O79 leaves in a stack of amorphous Al₂O₃ on amorphous InGa₃Zn₂O₈, and in stacks made from the same glass, by the channel's share of In among In and Ga", "what_changes": "the channel's share of In among In and Ga, and with it the glass's own bonds and built-in field, as it rearranged when its cations were replaced. So a change between members is partly an accident of this small cell, and needn't have the sign of the mean over a film", "about": "These values are gathered from the members' own records, and the series may have further members that aren't given here. A pair of members is compared in the methods that have both. The methods disagree on it if two put it in opposite orders, each by more than any stated margin, and it's otherwise too close to tell if one is within that margin. Signs are counted likewise. A percentage is null where the mean size is within the margin. Agreement between methods doesn't show that they're right.", "quantities": [{"quantity": "the binding energy against the free atoms or radicals, in eV, with the Fermi level at mid-gap in the material that each member names", "methods_and_checks": [{"for": ["25%: a vacancy of O, with amorphous InGa₃Zn₂O₈", "75%: a vacancy of O, with amorphous In₃GaZn₂O₈"], "about": "Plane-wave PAW DFT, with waves that fade out about a cutoff of 510 eV and end at 561, the one k-point (¼, ¼, ¼) and 0.01 eV of Gaussian smearing. The meta-GGA r²SCAN and the screened hybrid HSE06 each relaxed all the atoms, at a fixed lattice. The learned potential PET-MAD proposed the forms. Each defect is in its lowest held charge, and a group such as OH is whole unless a note says otherwise. A layer's band edges are calculated apart, in the same functional on a k-mesh, and lined up by the potential at its inner atoms. They are the bulk material's, and lack a thin layer's confinement, though a monolayer's are those of the lone sheet. A crystal's have r²SCAN's shift from spin–orbit coupling, which nothing else has, and a glass's lie in the tails of its bands. Against 10 measured activation energies of H₂'s reaction with dangling bonds and of the H's loss, with zero-point terms, HSE06 was 0.35 eV off on average (16% of their size). That missed our marks, but beat predicting no change between like cases. The others' mean misses were: HISS 0.36 eV (17%), r²SCAN 0.39 eV (18%). At the Si and Ge of a channel, its barriers counted from H₂ in the gas were on average 0.33 eV too low (21%), and its energies to free an H atom 0.48 eV too high (18%). Some of the measured barriers count from H₂ dissolved in the oxide, which could move that first error by 0.1 eV (6%) either way. Those are all in Si, SiGe, SiC or SiO₂, and no other material's, passivant's or step's energy was checked. r²SCAN's anharmonic X–H stretches were on average 2.6% from 12 measured ones, some of them on free surfaces. That failed our check, as it did no better between like cases than predicting no change. Against 10 measured levels of dangling bonds at Si and SiC under SiO₂, HSE06 was 0.58 eV off on average (28% of the gap). That failed our check, as it did no better between like cases than predicting no change. On Si its +1/0 levels were on average 0.31 eV too low (28%), and its 0/−1 levels 0.13 eV too high (12%). On SiC those of a C adatom over a second-layer C, which may not be the measured centre, were 2.01 eV too high (62%). Against 46 measured levels of main-group defects in bulk crystals, placed in the middle of such stacks' channels, HSE06 gave a value for 43, and was 0.13 eV off on average (7% of the gap). That missed our marks, but beat predicting no change between like cases. Against 24 measured levels of transition metals placed likewise, HSE06 was 0.18 eV off on average (13% of the gap). That passed our check. Against 9 measured levels in insulators, which are less surely assigned, HSE06 gave a value for 7, and was 0.54 eV off on average (8% of the insulator's calculated gap), mostly too low. That missed our marks, but beat predicting no change between like cases. Against 36 measured valence offsets at insulators, HSE06 was 0.73 eV off on average (36% of their size), mostly too low. That missed our marks, but beat predicting no change between like cases. HSE06's isotropic hyperfine couplings were a median of 22% from 9 measured ones. That missed our marks, but beat predicting no change between like cases."}, {"for": ["50%: a vacancy of O, with amorphous InGaZnO₄"], "about": "Plane-wave PAW DFT, with waves that fade out about a cutoff of 510 eV and end at 561, the one k-point (¼, ¼, ¼) and 0.01 eV of Gaussian smearing. The meta-GGA r²SCAN and the screened hybrid HSE06 each relaxed all the atoms, at a fixed lattice. The learned potential PET-MAD proposed the forms. Each defect is in its lowest held charge, and a group such as OH is whole unless a note says otherwise. A layer's band edges are calculated apart, in the same functional on a k-mesh, and lined up by the potential at its inner atoms. They are the bulk material's, and lack a thin layer's confinement, though a monolayer's are those of the lone sheet. A crystal's have r²SCAN's shift from spin–orbit coupling, which nothing else has, and a glass's lie in the tails of its bands. Against 10 measured activation energies of H₂'s reaction with dangling bonds and of the H's loss, with zero-point terms, HSE06 was 0.35 eV off on average (16% of their size). That missed our marks, but beat predicting no change between like cases. The others' mean misses were: HISS 0.36 eV (17%), r²SCAN 0.39 eV (18%). At the Si and Ge of a channel, its barriers counted from H₂ in the gas were on average 0.33 eV too low (21%), and its energies to free an H atom 0.48 eV too high (18%). Some of the measured barriers count from H₂ dissolved in the oxide, which could move that first error by 0.1 eV (6%) either way. Those are all in Si, SiGe, SiC or SiO₂, and no other material's, passivant's or step's energy was checked. r²SCAN's anharmonic X–H stretches were on average 2.6% from 12 measured ones, some of them on free surfaces. That failed our check, as it did no better between like cases than predicting no change. Against 10 measured levels of dangling bonds at Si and SiC under SiO₂, HSE06 was 0.58 eV off on average (28% of the gap). That failed our check, as it did no better between like cases than predicting no change. On Si its +1/0 levels were on average 0.31 eV too low (28%), and its 0/−1 levels 0.13 eV too high (12%). On SiC those of a C adatom over a second-layer C, which may not be the measured centre, were 2.01 eV too high (62%). Against 46 measured levels of main-group defects in bulk crystals, placed in the middle of such stacks' channels, HSE06 gave a value for 43, and was 0.13 eV off on average (7% of the gap). That missed our marks, but beat predicting no change between like cases. Against 24 measured levels of transition metals placed likewise, HSE06 was 0.18 eV off on average (13% of the gap). That passed our check. Against 9 measured levels in insulators, which are less surely assigned, HSE06 gave a value for 7, and was 0.54 eV off on average (8% of the insulator's calculated gap), mostly too low. That missed our marks, but beat predicting no change between like cases. Against 36 measured valence offsets at insulators, HSE06 was 0.73 eV off on average (36% of their size), mostly too low. That missed our marks, but beat predicting no change between like cases. HSE06's isotropic hyperfine couplings were a median of 22% from 9 measured ones. That missed our marks, but beat predicting no change between like cases. For amorphous Al₂O₃ on amorphous InGaZnO₄, the HSE06 barrier for holes from amorphous InGaZnO₄ into amorphous Al₂O₃, as a mean over its interfaces, is 1.21 eV (127%) under one laboratory's measurement, and has the opposite sign, so which side's band edge is the higher is probably wrong here."}], "members": [{"member": "25%: a vacancy of O, with amorphous InGa₃Zn₂O₈", "note": "At mid-gap HSE06 has the charge +2 when bare, and +3 with the passivant. In HSE06's charge +3 the passivant has left the vacancy's neighbours, and bonds only to O212. That charge's energies and levels are those of the open vacancy with the passivant beside it. In HSE06's charge +2 the passivant has left the vacancy's neighbours, and bonds only to O212. That charge's energies and levels are those of the open vacancy with the passivant beside it. Bare: In charge +1 the atoms ended in different forms in HSE06 and r²SCAN, so part of their difference is one of structure.", "HSE06": 4.02, "HISS": 4.34, "r²SCAN": 3.36}, {"member": "50%: a vacancy of O, with amorphous InGaZnO₄", "note": "At mid-gap HSE06 has the charge +2 when bare, and +3 with the passivant. In HSE06's charge +3 the passivant has left the vacancy's neighbours, and bonds only to O212. That charge's energies and levels are those of the open vacancy with the passivant beside it. Bare: In r²SCAN charge +2 lies 0.56 eV lower, by its relaxation alone, once the defect has moved to a site nearby, which isn't counted here.", "HSE06": 4.44, "HISS": 4.5, "r²SCAN": 4.2}, {"member": "75%: a vacancy of O, with amorphous In₃GaZn₂O₈", "note": "At mid-gap HSE06 has the charge +2 when bare, and +3 with the passivant. In HSE06's charge +3 the passivant has left the vacancy's neighbours, and bonds only to O205. The vacancy has itself moved or spread, so that charge's energies and levels include a rearrangement. This site's other passivants may count from the higher form, so their energies needn't compare with these. Bare: In HSE06's charge +2 the form given has rebonded, so that the defect left the site at which it was made, or spread into the glass. A level to a charge that stayed includes that rearrangement, which needn't be undone when the carrier returns. Bare: In r²SCAN charge +2 lies 0.32 eV lower, by its relaxation alone, once the defect has moved in another way, which isn't counted here. With the passivant: In HSE06 these atoms have left their sites in the clean stack, by up to 1.9 Å: in charge +3, O196. The energies and levels of such a charge include that rearrangement. With the passivant: In HSE06's charge +3 the stack has rebonded well beyond the defect, and an atom over 5 Å away has moved by over 1 Å. Its energy and levels include that rearrangement.", "HSE06": 4.19, "HISS": 4.33, "r²SCAN": 3.84}], "agreement": {"margin": 0.05, "all methods": {"on_each_member's_sign": {"agree": 3, "disagree": 0}, "on_each_pair's_order": {"agree": 2, "disagree": 0, "too_close_to_tell": 1}}, "HISS against HSE06": {"on_each_member's_sign": {"agree": 3, "disagree": 0}, "on_each_pair's_order": {"agree": 2, "disagree": 0, "too_close_to_tell": 1}, "mean_difference": 0.173, "mean_absolute_difference_as_percent_of_the_mean_size": 4.1, "mean_absolute_difference_in_changes_between_members_as_percent_of_their_mean_size": 61.9}, "r²SCAN against HSE06": {"on_each_member's_sign": {"agree": 3, "disagree": 0}, "on_each_pair's_order": {"agree": 3, "disagree": 0}, "mean_difference": -0.417, "mean_absolute_difference_as_percent_of_the_mean_size": 9.9, "mean_absolute_difference_in_changes_between_members_as_percent_of_their_mean_size": 100.0}}}, {"quantity": "the energy that passivation takes up, in eV, with atoms exchanged with their elements and the Fermi level at mid-gap in the material that each member names", "methods_and_checks": [{"for": ["25%: a vacancy of O, with amorphous InGa₃Zn₂O₈", "75%: a vacancy of O, with amorphous In₃GaZn₂O₈"], "about": "Plane-wave PAW DFT, with waves that fade out about a cutoff of 510 eV and end at 561, the one k-point (¼, ¼, ¼) and 0.01 eV of Gaussian smearing. The meta-GGA r²SCAN and the screened hybrid HSE06 each relaxed all the atoms, at a fixed lattice. The learned potential PET-MAD proposed the forms. Each defect is in its lowest held charge, and a group such as OH is whole unless a note says otherwise. A layer's band edges are calculated apart, in the same functional on a k-mesh, and lined up by the potential at its inner atoms. They are the bulk material's, and lack a thin layer's confinement, though a monolayer's are those of the lone sheet. A crystal's have r²SCAN's shift from spin–orbit coupling, which nothing else has, and a glass's lie in the tails of its bands. Against 10 measured activation energies of H₂'s reaction with dangling bonds and of the H's loss, with zero-point terms, HSE06 was 0.35 eV off on average (16% of their size). That missed our marks, but beat predicting no change between like cases. The others' mean misses were: HISS 0.36 eV (17%), r²SCAN 0.39 eV (18%). At the Si and Ge of a channel, its barriers counted from H₂ in the gas were on average 0.33 eV too low (21%), and its energies to free an H atom 0.48 eV too high (18%). Some of the measured barriers count from H₂ dissolved in the oxide, which could move that first error by 0.1 eV (6%) either way. Those are all in Si, SiGe, SiC or SiO₂, and no other material's, passivant's or step's energy was checked. r²SCAN's anharmonic X–H stretches were on average 2.6% from 12 measured ones, some of them on free surfaces. That failed our check, as it did no better between like cases than predicting no change. Against 10 measured levels of dangling bonds at Si and SiC under SiO₂, HSE06 was 0.58 eV off on average (28% of the gap). That failed our check, as it did no better between like cases than predicting no change. On Si its +1/0 levels were on average 0.31 eV too low (28%), and its 0/−1 levels 0.13 eV too high (12%). On SiC those of a C adatom over a second-layer C, which may not be the measured centre, were 2.01 eV too high (62%). Against 46 measured levels of main-group defects in bulk crystals, placed in the middle of such stacks' channels, HSE06 gave a value for 43, and was 0.13 eV off on average (7% of the gap). That missed our marks, but beat predicting no change between like cases. Against 24 measured levels of transition metals placed likewise, HSE06 was 0.18 eV off on average (13% of the gap). That passed our check. Against 9 measured levels in insulators, which are less surely assigned, HSE06 gave a value for 7, and was 0.54 eV off on average (8% of the insulator's calculated gap), mostly too low. That missed our marks, but beat predicting no change between like cases. Against 36 measured valence offsets at insulators, HSE06 was 0.73 eV off on average (36% of their size), mostly too low. That missed our marks, but beat predicting no change between like cases. HSE06's isotropic hyperfine couplings were a median of 22% from 9 measured ones. That missed our marks, but beat predicting no change between like cases."}, {"for": ["50%: a vacancy of O, with amorphous InGaZnO₄"], "about": "Plane-wave PAW DFT, with waves that fade out about a cutoff of 510 eV and end at 561, the one k-point (¼, ¼, ¼) and 0.01 eV of Gaussian smearing. The meta-GGA r²SCAN and the screened hybrid HSE06 each relaxed all the atoms, at a fixed lattice. The learned potential PET-MAD proposed the forms. Each defect is in its lowest held charge, and a group such as OH is whole unless a note says otherwise. A layer's band edges are calculated apart, in the same functional on a k-mesh, and lined up by the potential at its inner atoms. They are the bulk material's, and lack a thin layer's confinement, though a monolayer's are those of the lone sheet. A crystal's have r²SCAN's shift from spin–orbit coupling, which nothing else has, and a glass's lie in the tails of its bands. Against 10 measured activation energies of H₂'s reaction with dangling bonds and of the H's loss, with zero-point terms, HSE06 was 0.35 eV off on average (16% of their size). That missed our marks, but beat predicting no change between like cases. The others' mean misses were: HISS 0.36 eV (17%), r²SCAN 0.39 eV (18%). At the Si and Ge of a channel, its barriers counted from H₂ in the gas were on average 0.33 eV too low (21%), and its energies to free an H atom 0.48 eV too high (18%). Some of the measured barriers count from H₂ dissolved in the oxide, which could move that first error by 0.1 eV (6%) either way. Those are all in Si, SiGe, SiC or SiO₂, and no other material's, passivant's or step's energy was checked. r²SCAN's anharmonic X–H stretches were on average 2.6% from 12 measured ones, some of them on free surfaces. That failed our check, as it did no better between like cases than predicting no change. Against 10 measured levels of dangling bonds at Si and SiC under SiO₂, HSE06 was 0.58 eV off on average (28% of the gap). That failed our check, as it did no better between like cases than predicting no change. On Si its +1/0 levels were on average 0.31 eV too low (28%), and its 0/−1 levels 0.13 eV too high (12%). On SiC those of a C adatom over a second-layer C, which may not be the measured centre, were 2.01 eV too high (62%). Against 46 measured levels of main-group defects in bulk crystals, placed in the middle of such stacks' channels, HSE06 gave a value for 43, and was 0.13 eV off on average (7% of the gap). That missed our marks, but beat predicting no change between like cases. Against 24 measured levels of transition metals placed likewise, HSE06 was 0.18 eV off on average (13% of the gap). That passed our check. Against 9 measured levels in insulators, which are less surely assigned, HSE06 gave a value for 7, and was 0.54 eV off on average (8% of the insulator's calculated gap), mostly too low. That missed our marks, but beat predicting no change between like cases. Against 36 measured valence offsets at insulators, HSE06 was 0.73 eV off on average (36% of their size), mostly too low. That missed our marks, but beat predicting no change between like cases. HSE06's isotropic hyperfine couplings were a median of 22% from 9 measured ones. That missed our marks, but beat predicting no change between like cases. For amorphous Al₂O₃ on amorphous InGaZnO₄, the HSE06 barrier for holes from amorphous InGaZnO₄ into amorphous Al₂O₃, as a mean over its interfaces, is 1.21 eV (127%) under one laboratory's measurement, and has the opposite sign, so which side's band edge is the higher is probably wrong here."}], "members": [{"member": "25%: a vacancy of O, with amorphous InGa₃Zn₂O₈", "note": "At mid-gap HSE06 has the charge +2 when bare, and +3 with the passivant. In HSE06's charge +3 the passivant has left the vacancy's neighbours, and bonds only to O212. That charge's energies and levels are those of the open vacancy with the passivant beside it. In HSE06's charge +2 the passivant has left the vacancy's neighbours, and bonds only to O212. That charge's energies and levels are those of the open vacancy with the passivant beside it. Bare: In charge +1 the atoms ended in different forms in HSE06 and r²SCAN, so part of their difference is one of structure.", "HSE06": -1.75, "HISS": -2.08}, {"member": "50%: a vacancy of O, with amorphous InGaZnO₄", "note": "At mid-gap HSE06 has the charge +2 when bare, and +3 with the passivant. In HSE06's charge +3 the passivant has left the vacancy's neighbours, and bonds only to O212. That charge's energies and levels are those of the open vacancy with the passivant beside it. Bare: In r²SCAN charge +2 lies 0.56 eV lower, by its relaxation alone, once the defect has moved to a site nearby, which isn't counted here.", "HSE06": -2.18, "HISS": -2.24, "r²SCAN": -1.87}, {"member": "75%: a vacancy of O, with amorphous In₃GaZn₂O₈", "note": "At mid-gap HSE06 has the charge +2 when bare, and +3 with the passivant. In HSE06's charge +3 the passivant has left the vacancy's neighbours, and bonds only to O205. The vacancy has itself moved or spread, so that charge's energies and levels include a rearrangement. This site's other passivants may count from the higher form, so their energies needn't compare with these. Bare: In HSE06's charge +2 the form given has rebonded, so that the defect left the site at which it was made, or spread into the glass. A level to a charge that stayed includes that rearrangement, which needn't be undone when the carrier returns. Bare: In r²SCAN charge +2 lies 0.32 eV lower, by its relaxation alone, once the defect has moved in another way, which isn't counted here. With the passivant: In HSE06 these atoms have left their sites in the clean stack, by up to 1.9 Å: in charge +3, O196. The energies and levels of such a charge include that rearrangement. With the passivant: In HSE06's charge +3 the stack has rebonded well beyond the defect, and an atom over 5 Å away has moved by over 1 Å. Its energy and levels include that rearrangement.", "HSE06": -1.93, "HISS": -2.07, "r²SCAN": -1.51}]}, {"quantity": "the level +3/+1 with the passivant, in eV over the valence edge of the material that each member names", "methods_and_checks": [{"for": ["25%: a vacancy of O, with amorphous InGa₃Zn₂O₈", "75%: a vacancy of O, with amorphous In₃GaZn₂O₈"], "about": "Plane-wave PAW DFT, with waves that fade out about a cutoff of 510 eV and end at 561, the one k-point (¼, ¼, ¼) and 0.01 eV of Gaussian smearing. The meta-GGA r²SCAN and the screened hybrid HSE06 each relaxed all the atoms, at a fixed lattice. The learned potential PET-MAD proposed the forms. Each defect is in its lowest held charge, and a group such as OH is whole unless a note says otherwise. A layer's band edges are calculated apart, in the same functional on a k-mesh, and lined up by the potential at its inner atoms. They are the bulk material's, and lack a thin layer's confinement, though a monolayer's are those of the lone sheet. A crystal's have r²SCAN's shift from spin–orbit coupling, which nothing else has, and a glass's lie in the tails of its bands. Against 10 measured activation energies of H₂'s reaction with dangling bonds and of the H's loss, with zero-point terms, HSE06 was 0.35 eV off on average (16% of their size). That missed our marks, but beat predicting no change between like cases. The others' mean misses were: HISS 0.36 eV (17%), r²SCAN 0.39 eV (18%). At the Si and Ge of a channel, its barriers counted from H₂ in the gas were on average 0.33 eV too low (21%), and its energies to free an H atom 0.48 eV too high (18%). Some of the measured barriers count from H₂ dissolved in the oxide, which could move that first error by 0.1 eV (6%) either way. Those are all in Si, SiGe, SiC or SiO₂, and no other material's, passivant's or step's energy was checked. r²SCAN's anharmonic X–H stretches were on average 2.6% from 12 measured ones, some of them on free surfaces. That failed our check, as it did no better between like cases than predicting no change. Against 10 measured levels of dangling bonds at Si and SiC under SiO₂, HSE06 was 0.58 eV off on average (28% of the gap). That failed our check, as it did no better between like cases than predicting no change. On Si its +1/0 levels were on average 0.31 eV too low (28%), and its 0/−1 levels 0.13 eV too high (12%). On SiC those of a C adatom over a second-layer C, which may not be the measured centre, were 2.01 eV too high (62%). Against 46 measured levels of main-group defects in bulk crystals, placed in the middle of such stacks' channels, HSE06 gave a value for 43, and was 0.13 eV off on average (7% of the gap). That missed our marks, but beat predicting no change between like cases. Against 24 measured levels of transition metals placed likewise, HSE06 was 0.18 eV off on average (13% of the gap). That passed our check. Against 9 measured levels in insulators, which are less surely assigned, HSE06 gave a value for 7, and was 0.54 eV off on average (8% of the insulator's calculated gap), mostly too low. That missed our marks, but beat predicting no change between like cases. Against 36 measured valence offsets at insulators, HSE06 was 0.73 eV off on average (36% of their size), mostly too low. That missed our marks, but beat predicting no change between like cases. HSE06's isotropic hyperfine couplings were a median of 22% from 9 measured ones. That missed our marks, but beat predicting no change between like cases."}, {"for": ["50%: a vacancy of O, with amorphous InGaZnO₄"], "about": "Plane-wave PAW DFT, with waves that fade out about a cutoff of 510 eV and end at 561, the one k-point (¼, ¼, ¼) and 0.01 eV of Gaussian smearing. The meta-GGA r²SCAN and the screened hybrid HSE06 each relaxed all the atoms, at a fixed lattice. The learned potential PET-MAD proposed the forms. Each defect is in its lowest held charge, and a group such as OH is whole unless a note says otherwise. A layer's band edges are calculated apart, in the same functional on a k-mesh, and lined up by the potential at its inner atoms. They are the bulk material's, and lack a thin layer's confinement, though a monolayer's are those of the lone sheet. A crystal's have r²SCAN's shift from spin–orbit coupling, which nothing else has, and a glass's lie in the tails of its bands. Against 10 measured activation energies of H₂'s reaction with dangling bonds and of the H's loss, with zero-point terms, HSE06 was 0.35 eV off on average (16% of their size). That missed our marks, but beat predicting no change between like cases. The others' mean misses were: HISS 0.36 eV (17%), r²SCAN 0.39 eV (18%). At the Si and Ge of a channel, its barriers counted from H₂ in the gas were on average 0.33 eV too low (21%), and its energies to free an H atom 0.48 eV too high (18%). Some of the measured barriers count from H₂ dissolved in the oxide, which could move that first error by 0.1 eV (6%) either way. Those are all in Si, SiGe, SiC or SiO₂, and no other material's, passivant's or step's energy was checked. r²SCAN's anharmonic X–H stretches were on average 2.6% from 12 measured ones, some of them on free surfaces. That failed our check, as it did no better between like cases than predicting no change. Against 10 measured levels of dangling bonds at Si and SiC under SiO₂, HSE06 was 0.58 eV off on average (28% of the gap). That failed our check, as it did no better between like cases than predicting no change. On Si its +1/0 levels were on average 0.31 eV too low (28%), and its 0/−1 levels 0.13 eV too high (12%). On SiC those of a C adatom over a second-layer C, which may not be the measured centre, were 2.01 eV too high (62%). Against 46 measured levels of main-group defects in bulk crystals, placed in the middle of such stacks' channels, HSE06 gave a value for 43, and was 0.13 eV off on average (7% of the gap). That missed our marks, but beat predicting no change between like cases. Against 24 measured levels of transition metals placed likewise, HSE06 was 0.18 eV off on average (13% of the gap). That passed our check. Against 9 measured levels in insulators, which are less surely assigned, HSE06 gave a value for 7, and was 0.54 eV off on average (8% of the insulator's calculated gap), mostly too low. That missed our marks, but beat predicting no change between like cases. Against 36 measured valence offsets at insulators, HSE06 was 0.73 eV off on average (36% of their size), mostly too low. That missed our marks, but beat predicting no change between like cases. HSE06's isotropic hyperfine couplings were a median of 22% from 9 measured ones. That missed our marks, but beat predicting no change between like cases. For amorphous Al₂O₃ on amorphous InGaZnO₄, the HSE06 barrier for holes from amorphous InGaZnO₄ into amorphous Al₂O₃, as a mean over its interfaces, is 1.21 eV (127%) under one laboratory's measurement, and has the opposite sign, so which side's band edge is the higher is probably wrong here."}], "members": [{"member": "25%: a vacancy of O, with amorphous InGa₃Zn₂O₈", "note": "In HSE06's charge +3 the passivant has left the vacancy's neighbours, and bonds only to O212. That charge's energies and levels are those of the open vacancy with the passivant beside it. In HSE06's charge +2 the passivant has left the vacancy's neighbours, and bonds only to O212. That charge's energies and levels are those of the open vacancy with the passivant beside it. Bare: In charge +1 the atoms ended in different forms in HSE06 and r²SCAN, so part of their difference is one of structure.", "HSE06": 2.57, "HISS": 3.24, "TASK": 1.48, "r²SCAN": 1.43}, {"member": "50%: a vacancy of O, with amorphous InGaZnO₄", "note": "In HSE06's charge +3 the passivant has left the vacancy's neighbours, and bonds only to O212. That charge's energies and levels are those of the open vacancy with the passivant beside it. Bare: In r²SCAN charge +2 lies 0.56 eV lower, by its relaxation alone, once the defect has moved to a site nearby, which isn't counted here.", "HSE06": 2.75, "HISS": 3.25, "TASK": 1.91, "r²SCAN": 1.84}, {"member": "75%: a vacancy of O, with amorphous In₃GaZn₂O₈", "note": "In HSE06's charge +3 the passivant has left the vacancy's neighbours, and bonds only to O205. The vacancy has itself moved or spread, so that charge's energies and levels include a rearrangement. This site's other passivants may count from the higher form, so their energies needn't compare with these. Bare: In HSE06's charge +2 the form given has rebonded, so that the defect left the site at which it was made, or spread into the glass. A level to a charge that stayed includes that rearrangement, which needn't be undone when the carrier returns. Bare: In r²SCAN charge +2 lies 0.32 eV lower, by its relaxation alone, once the defect has moved in another way, which isn't counted here. With the passivant: In HSE06 these atoms have left their sites in the clean stack, by up to 1.9 Å: in charge +3, O196. The energies and levels of such a charge include that rearrangement. With the passivant: In HSE06's charge +3 the stack has rebonded well beyond the defect, and an atom over 5 Å away has moved by over 1 Å. Its energy and levels include that rearrangement.", "HSE06": 2.77, "HISS": 3.32, "TASK": 1.67, "r²SCAN": 1.81}], "agreement": {"margin": 0.05, "HISS against HSE06": {"on_each_member's_sign": {"agree": 3, "disagree": 0}, "on_each_pair's_order": {"agree": 1, "disagree": 0, "too_close_to_tell": 2}, "mean_difference": 0.573, "mean_absolute_difference_as_percent_of_the_mean_size": 21.3, "mean_absolute_difference_in_changes_between_members_as_percent_of_their_mean_size": 85.0}, "TASK against HSE06": {"on_each_member's_sign": {"agree": 3, "disagree": 0}, "on_each_pair's_order": {"agree": 2, "disagree": 0, "too_close_to_tell": 1}, "mean_difference": -1.01, "mean_absolute_difference_as_percent_of_the_mean_size": 37.5, "mean_absolute_difference_in_changes_between_members_as_percent_of_their_mean_size": 130.0}, "r²SCAN against HSE06": {"on_each_member's_sign": {"agree": 3, "disagree": 0}, "on_each_pair's_order": {"agree": 2, "disagree": 0, "too_close_to_tell": 1}, "mean_difference": -1.0, "mean_absolute_difference_as_percent_of_the_mean_size": 37.2, "mean_absolute_difference_in_changes_between_members_as_percent_of_their_mean_size": 115.0}}}]}